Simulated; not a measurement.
{"formula": "NpCl2F", "space_group": "Cm", "property": "magnetic ground state among collinear orders", "method": {"name": "r²SCAN+rVV10", "program": "dft", "known_error": "On compounds of Ce, Yb and the actinides in our tests, it told rightly whether a magnet has a net moment or is an antiferromagnet in 29 of 41, and gave moments to 30 of 43 that have no magnetic order."}, "notes": ["The moments are spins alone, and a site's is that within a sphere whose radius is about 0.4 of its atom's shortest bond.", "A label such as Np4 counts that element's sites, in the structure's order.", "The values with spin–orbit coupling rest on a further run, with no atom moved and the spins started along c. All the others leave it out. A small change in an actinide's spin doesn't show that the coupling matters little.", "A partly filled 5f shell has several states in r²SCAN, and a calculation can end in one that is up to 0.1 eV per atom above the lowest, with another gap and another ranking of the magnetic orders. An order of the 5f electrons can distort a crystal far more here than it really does: in our tests it strained a cubic one by 3.5%.", "The moments on neptunium are the spins alone, without the orbital moment, which opposes the spin and is usually as large or larger. The real moments on neptunium, and their order, may be quite different, or they may vanish.", "r²SCAN puts the filled 5f levels of neptunium too high and the empty ones too low, so the real gap may be much wider than r²SCAN's, as it was by 1.5 to 2 eV in our tests of three dioxides.", "With spin–orbit coupling a gap in r²SCAN+rVV10 is usually too narrow, so it needn't be nearer the real one than the gap without."], "caution": "Some of these results are doubtful; see the notes after them.", "values": {"magnetic_order": "ferromagnetic", "kind_of_order_is_decided_in_this_method": false, "net_moment_μB_per_formula_unit": 4.0, "magnetisation_T": 0.5, "site_moments_μB": {"Np4": 3.47, "Np1": 3.48, "Np3": 3.48, "Np2": 3.47}, "with_spin_orbit": {"sizes_of_spin_moments_μB": {"Np": 3.35}, "net_spin_moment_μB_per_formula_unit": 3.88}, "without_it_on_the_same_k_points": {"sizes_of_spin_moments_μB": {"Np": 3.48}, "net_spin_moment_μB_per_formula_unit": 4.0}, "list_of_orders": [{"order": "parallel spins", "energy_meV_per_magnetic_atom": 0}, {"order": "spins opposed in none of the Np–Np pairs at 4.11 Å, all at 6.77 Å and none at 7.11 Å", "energy_meV_per_magnetic_atom": 0.1}, {"order": "spins opposed in 1/3 of the Np–Np pairs at 4.11 Å, 1/6 at 6.77 Å and 2/3 at 7.11 Å", "energy_meV_per_magnetic_atom": 2.3}, {"order": "spins opposed in 2/3 of the Np–Np pairs at 4.11 Å, 1/3 at 6.77 Å and 2/3 at 7.11 Å", "energy_meV_per_magnetic_atom": 3.7}]}, "structure": {"cell": {"a": 12.883, "b": 4.112, "c": 14.155, "beta": 98.75}, "sites": [["Np", "2a", 0, 0, 0], ["Np", "2a", 0.0327, 0, 0.5038], ["Np", "2a", 0.4967, 0, 0.2505], ["Np", "2a", 0.5341, 0, 0.755], ["Cl", "2a", 0.1377, 0, 0.1842], ["Cl", "2a", 0.1703, 0, 0.6924], ["Cl", "2a", 0.3752, 0, 0.8871], ["Cl", "2a", 0.3825, 0, 0.4129], ["Cl", "2a", 0.6508, 0, 0.9491], ["Cl", "2a", 0.657, 0, 0.4252], ["Cl", "2a", 0.8616, 0, 0.1497], ["Cl", "2a", 0.8942, 0, 0.6487], ["F", "2a", 0.0066, 0, 0.3348], ["F", "2a", 0.0246, 0, 0.8372], ["F", "2a", 0.4966, 0, 0.0827], ["F", "2a", 0.5367, 0, 0.5881]], "relaxed_in": "r²SCAN+rVV10", "starting_structure": "a calculated one from the Alexandria database"}, "ground_state": {"method": "r²SCAN+rVV10", "program": "dft", "energy_above_hull_meV_per_atom": 44}, "notes_on_the_results": {"notes": ["By their coarse meshes of k-points, the list's energies can be several meV off.", "The crystal's relaxation began in space group R3m with 4 atoms in the primitive cell, and didn't keep that symmetry.", "The magnetic order is undecided, since an order that lay near or below parallel spins in rougher runs has no final run on this structure. The values are for the lowest that has one.", "This is the lowest state found from 11 collinear starts. The list's distances and energies, per Np, are from rougher runs with fewer k-points, on the structure to which parallel spins first relaxed. With the two compared states relaxed and with the full k-points, the best other state (spins opposed in 1/3 of the pairs at 4.11 Å, 1/6 at 6.77 Å and 2/3 at 7.11 Å) lies 1.7 meV per Np higher. The list leaves out further states, from +3.7 up.", "Parallel spins gain 13.2 meV per Np by a distortion that changes the crystal's symmetry, to which an opposed order led. Much of that gain may come from another filling of the f orbitals, and not from the atoms' moves.", "Another order, which lay 0.1 meV per Np above parallel spins in the rougher runs, has no final run on this state's structure. So their lead may be smaller."]}}